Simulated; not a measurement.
{"formula": "PtAgAu2", "space_group": "Cmmm", "property": "orbital make-up of the electronic states", "method": {"name": "r²SCAN, with Löwdin's projections of the states", "program": "our DFT code", "known_error": "In our tests on 61 crystals, our DFT code and VASP agreed within 0.05 eV on a centre and 1 point on a share nine times in ten, but another choice of orbitals often changes a share by 10 to 60% of itself, and typically moves a centre by 0.1 eV, or by 0.3 for an early metal's d and 0.7 for a metal's p."}, "notes": ["Our DFT code projects the states on free atoms' orbitals, made orthogonal by Löwdin's method, and our own script averages over energy, so counts and shares are approximate.", "A shell's centre is the mean energy of the middle 80% of its filled states, over all its element's atoms, and its marks are the means around their 10% and 90% points. Its count includes its share of the bonds, so a formally empty shell has one too.", "Energies are from the Fermi level, and states are counted down to −12 eV. A shell may have gaps between its marks, so its centre is a mean and needn't be a level. Weight in a distant band can pull a mark far out, and the centre too.", "Densities of states are of both spins, and are converged to about 5%, except beside narrow peaks and in dips. Those at the Fermi level are averaged over about 0.1 eV, so beside a steep edge they take in its tail.", "These states are calculated without spin–orbit coupling, which would split Au 5d and Pt 5d."], "caution": "Some of these results are doubtful; see the notes after them.", "structure": {"cell": {"a": 5.871, "b": 7.807, "c": 2.927}, "sites": [["Pt", "2a", 0, 0, 0], ["Ag", "2b", 0.5, 0, 0], ["Au", "4f", 0.25, 0.25, 0.5]], "relaxed_in": "r²SCAN", "starting_structure": "a calculated one from the Alexandria database"}, "values": {"filled_shells": {"Pt 5d": {"electrons_per_atom": 9.2, "centre_eV": -2.56, "lower_mark_eV": -5.5, "upper_mark_eV": -0.8}, "Ag 4d": {"electrons_per_atom": 9.9, "centre_eV": -4.6, "lower_mark_eV": -6.3, "upper_mark_eV": -2.6}, "Au 5d": {"electrons_per_atom": 9.7, "centre_eV": -4.27, "lower_mark_eV": -6.2, "upper_mark_eV": -2.0}}, "states_at_the_fermi_level_per_eV_per_atom": 0.31, "mean_states_per_eV_per_atom_in_ranges_from_the_fermi_level": {"−1.5 to 0 eV": 0.71, "−0.3 to 0 eV": 0.37, "0 to 0.3 eV": 0.28, "0 to 1.5 eV": 0.29}, "shares_at_the_fermi_level_percent": {"Pt 5d": 35, "Au 5d": 20, "Ag 4d": 2, "the rest": 43}, "states_at_the_fermi_level_per_eV_per_atom_of_its_element": {"Pt 5d": 0.43, "Ag 4d": 0.023, "Au 5d": 0.12}}, "ground_state": {"method": "r²SCAN", "program": "our DFT code", "energy_above_hull_meV_per_atom": 5, "magnetic_order": "none"}, "notes_on_the_results": {"notes": ["Within 1.5 eV of the Fermi level the density of states, per eV and atom and averaged over about 0.1 eV, is highest (1.45) at the lower end of that range. Within 1.5 eV of the Fermi level it is lowest (0.26) at +0.40 eV.", "The rest of the states lies in shells that aren't named, such as most elements' outer s, or in no orbital, as between the atoms. At the Fermi level it is so large that the named shells are a poor description. Most metals' empty p shells aren't projected on, so their neighbours' counts and shares take in part of that weight."]}, "run_times": {"this_property": ["Our DFT code, r²SCAN single point with density of states (4 atoms, 768 k-points, 4,312-point k-mesh for the density of states): 34 s on 4 vCPUs (AMD EPYC)."]}}